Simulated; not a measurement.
{"material": "amorphous SiO₂/largely crystalline HfO₂ with an oxide layer of 75% Ge and 25% Sc", "family": "dipole layers between amorphous silica and largely crystalline hafnia", "design": {"dopant": "Ge", "codopant": "Sc", "share": 25}, "added_cations_1e14_per_cm2": {"Ge": 5.44, "Sc": 1.81}, "method": "Learned potentials made this structure. NEP89 quenched the two films, and PET-MAD relaxed them, and then, with every mass set to 25 u, melted the middle of the stack at 5000 K, held it at 3200 K for 4.5 ps, cooled it to 1400 K in 9 ps and then to 100 K, and relaxed it. r²SCAN at 500 eV (PAW, Γ point, dipole correction) then relaxed it for up to 12 steps, towards 0.12 eV/Å. Atoms tagged 0 stayed where the potentials put them, and those tagged 2 moved as one body. The undoped stacks' and crystalline oxides' values were calculated beforehand in the DFT code, with the same PAW files. A threshold shift is the vacuum step of a blank, which is the same stack with a layer of HfO₂, less this stack's.", "check_against_measurements": "This method missed its check: for six elements, differences between mean shifts were 0.32 V off, where 0.25 was allowed and predicting no change gives 0.44. That supports a large change's direction, and not its size. The other quantities are unchecked. No measured shift was compared for Ge. Measured with Sc alone, in other stacks: −0.05 V for a whole film of its oxide, with fixed charge taken out (Adachi et al., ECS Transactions 11(4), 157, 2007).", "limits": "There is no silicon channel, gate metal or fixed charge, and the layer was put at the interface by hand. The potentials have no explicit long-range electrostatics. PET-MAD's energies favour large dipoles more than r²SCAN's do, so it probably exaggerates differences between layers. The slab's free faces can set its gap. The melt's height is fixed by an assumed volume for each oxide, which the added thickness mostly repeats.", "note": "This is one small glass. Its step scatters from glass to glass by 0.6 to 1.2 V, depending on the layer, so only the mean of many is a prediction. A state's shares are as the DFT code divides it among the atoms, and another division would give other shares.", "zero_of_the_shifts": "The blank only adds HfO₂ to HfO₂, which should shift nothing, yet its vacuum step lies 0.26 ± 0.05 V from that of the stack with no layer, for an unknown cause. So the zero of these shifts is unsure by about that much, and those from the blank were mostly more negative than the measured ones. This layer's mean shift is negative from the blank and positive from the stack with no layer, so the calculation doesn't show which way it moves a threshold.", "threshold_shift_of_all_cells_V": {"mean": -0.176, "standard_error": 0.079, "cells": 125, "mean_from_the_stack_with_no_layer": 0.093}, "r2SCAN": {"vacuum_step_hafnia_less_silica_eV": -2.339, "slab_gap_eV": 4.026, "highest_filled_state_shares": {"Si": 0.04, "O": 0.95, "Hf": 0.0, "Ge": 0.0, "Sc": 0.0}, "lowest_empty_state_shares": {"Si": 0.0, "O": 0.39, "Hf": 0.6, "Ge": 0.0, "Sc": 0.0}, "threshold_shift_V": 0.92, "largest_force_left_eV_per_angstrom": 0.057, "dopants": {"Ge": {"effective_coordination_number": 4.3, "oxygen_bond_angstrom": 1.782, "share_of_its_oxygens_on_Si": 0.2, "share_of_its_oxygens_on_Hf": 0.72}, "Sc": {"effective_coordination_number": 4.8, "oxygen_bond_angstrom": 2.053, "share_of_its_oxygens_on_Si": 0.33, "share_of_its_oxygens_on_Hf": 0.56}}, "Si_O_Si_bridges": 44, "oxygens_on_one_Si": 9, "O_O_bonds": 0}, "structure_from_the_learned_potentials": {"cell_angstrom": [10.5, 10.5, 29.0], "elements": "Si O O Si Si Si Si O O Si Si O Si O O O O O O Si O O Si O O O O Si O Si O Si O O O O O O Si O O O Si O Si O Si Si O Si O Si Si O O Si O O O O O O O Si O Si O O O O O O O O O Hf Hf Hf O O O Hf O Hf O Hf O Hf Hf Hf O O O Hf O O Hf Hf O O Hf Hf O O O Hf O O Hf O O Hf O O O O O Hf Hf O O Hf O O Hf O O Hf Hf O O O O O O O O O O O Hf O O O O O O Ge O O Ge Ge O O Ge Sc O Ge O O O O O O O Ge Sc", "tags": "00011000001101010111011001100101111101110100111110001101111001001010101012121222221222212211211211212121112211121121212211221222211121121121112211111111111111111111111", "positions_angstrom": [[0.76, 0.581, 5.94], [4.452, 4.374, 8.106], [8.65, 3.185, 6.83], [1.069, 3.205, 12.5], [9.352, 4.097, 10.653], [4.683, 7.5, 6.64], [5.706, 1.906, 6.033], [0.191, 9.733, 6.647], [2.17, 0.05, 5.288], [8.631, 1.666, 6.24], [6.556, 8.868, 10.054], [7.132, 9.47, 13.256], [9.533, 9.768, 7.79], [1.226, 0.071, 14.169], [4.379, 6.017, 6.027], [3.603, 3.623, 10.704], [1.183, 1.844, 6.866], [1.507, 9.445, 11.399], [0.102, 3.157, 11.188], [6.921, 2.778, 12.315], [5.341, 3.475, 5.768], [5.679, 9.926, 9.175], [6.608, 7.986, 12.818], [3.704, 10.429, 7.543], [3.813, 7.754, 7.996], [3.591, 8.412, 10.397], [9.597, 5.485, 11.402], [9.352, 4.511, 7.433], [2.787, 3.875, 6.13], [8.007, 10.344, 12.213], [4.206, 8.718, 5.65], [7.055, 3.732, 15.398], [10.265, 9.896, 9.252], [6.816, 2.388, 16.306], [6.843, 3.491, 13.785], [5.425, 2.383, 11.856], [7.197, 1.58, 5.49], [7.933, 7.066, 12.618], [3.28, 4.273, 9.283], [8.455, 4.492, 15.585], [8.646, 0.603, 7.483], [5.869, 8.252, 11.391], [1.56, 3.396, 7.077], [2.054, 3.38, 8.622], [2.936, 7.421, 9.294], [9.838, 5.106, 19.948], [9.471, 6.879, 12.159], [3.194, 9.403, 11.601], [9.901, 7.983, 11.039], [7.62, 7.162, 7.788], [9.89, 1.242, 5.247], [4.726, 0.668, 8.573], [3.902, 2.04, 11.275], [3.234, 8.564, 13.015], [8.622, 8.436, 7.786], [0.495, 8.823, 10.215], [7.036, 7.447, 9.316], [3.956, 1.463, 9.7], [1.98, 6.973, 18.133], [9.582, 4.357, 9.029], [0.354, 4.46, 6.798], [1.378, 7.885, 9.228], [4.675, 0.869, 5.313], [4.265, 4.461, 6.482], [9.605, 10.214, 12.614], [3.661, 10.243, 5.918], [2.908, 5.839, 9.598], [8.454, 5.859, 7.204], [7.761, 1.401, 12.511], [5.608, 1.663, 7.65], [7.872, 3.558, 11.178], [6.298, 7.531, 6.902], [7.096, 3.818, 18.815], [6.57, 1.612, 23.75], [10.48, 3.224, 18.195], [5.132, 1.611, 22.225], [6.146, 1.921, 18.105], [10.387, 5.106, 22.22], [6.244, 10.36, 21.938], [9.014, 5.105, 23.689], [3.718, 6.866, 21.745], [10.382, 1.61, 22.222], [7.367, 6.308, 18.278], [5.129, 8.612, 22.23], [3.716, 10.364, 21.742], [7.717, 10.359, 23.323], [8.976, 3.351, 21.737], [0.929, 8.699, 18.244], [7.72, 6.859, 23.323], [7.72, 3.356, 23.321], [10.022, 1.635, 20.219], [2.128, 4.643, 16.732], [3.758, 8.616, 23.702], [0.793, 5.312, 18.079], [5.007, 5.132, 20.099], [8.97, 6.861, 21.738], [3.761, 10.167, 19.577], [8.876, 10.371, 19.548], [1.318, 8.611, 23.75], [9.823, 7.029, 18.105], [2.467, 6.861, 23.327], [8.963, 3.234, 19.648], [6.253, 3.359, 21.929], [7.678, 1.513, 19.315], [1.376, 4.588, 13.208], [3.525, 3.352, 19.685], [1.003, 3.358, 21.93], [6.575, 5.107, 23.75], [8.565, 6.287, 16.476], [1.553, 1.772, 16.384], [5.057, 0.173, 17.812], [2.469, 3.359, 23.324], [2.134, 7.695, 14.98], [4.601, 8.334, 15.984], [0.996, 6.861, 21.937], [4.817, 8.534, 20.004], [0.994, 10.362, 21.936], [3.465, 6.896, 19.565], [2.465, 10.362, 23.326], [9.01, 8.611, 23.693], [3.847, 0.319, 15.131], [2.554, 1.694, 14.698], [3.76, 1.611, 23.699], [3.725, 3.357, 21.741], [4.036, 4.642, 16.17], [6.245, 6.862, 21.939], [1.323, 5.108, 23.75], [10.381, 8.612, 22.222], [5.136, 5.108, 22.226], [2.343, 1.81, 19.145], [0.198, 8.959, 16.343], [10.182, 8.635, 19.998], [8.966, 10.362, 21.736], [2.33, 4.963, 19.603], [4.84, 1.612, 20.035], [6.57, 8.61, 23.753], [3.608, 5.837, 14.66], [9.02, 0.487, 15.236], [1.317, 1.614, 23.751], [6.106, 4.883, 16.166], [8.607, 7.194, 19.726], [4.554, 6.134, 17.898], [3.764, 5.11, 23.695], [9.01, 1.606, 23.696], [8.265, 7.998, 15.591], [3.875, 3.077, 15.061], [0.243, 2.397, 13.724], [0.977, 1.724, 18.009], [2.341, 8.718, 19.883], [5.569, 7.308, 13.803], [9.035, 9.478, 16.196], [4.065, 9.874, 16.539], [2.743, 9.764, 17.708], [0.207, 0.193, 18.373], [3.943, 7.585, 14.495], [1.38, 5.768, 14.784], [10.498, 7.04, 13.413], [10.131, 0.77, 13.937], [3.832, 0.345, 11.819], [2.475, 2.277, 12.436], [7.751, 9.826, 10.695], [4.687, 3.457, 18.013], [8.254, 9.91, 17.668], [10.48, 5.755, 16.212], [7.636, 8.806, 19.988], [5.959, 5.171, 18.465], [1.177, 8.679, 13.613]]}, "structure_after_r2SCAN": {"cell_angstrom": [10.5, 10.5, 29.0], "elements": "Si O O Si Si Si Si O O Si Si O Si O O O O O O Si O O Si O O O O Si O Si O Si O O O O O O Si O O O Si O Si O Si Si O Si O Si Si O O Si O O O O O O O Si O Si O O O O O O O O O Hf Hf Hf O O O Hf O Hf O Hf O Hf Hf Hf O O O Hf O O Hf Hf O O Hf Hf O O O Hf O O Hf O O Hf O O O O O Hf Hf O O Hf O O Hf O O Hf Hf O O O O O O O O O O O Hf O O O O O O Ge O O Ge Ge O O Ge Sc O Ge O O O O O O O Ge Sc", "tags": "00011000001101010111011001100101111101110100111110001101111001001010101012121222221222212211211211212121112211121121212211221222211121121121112211111111111111111111111", "positions_angstrom": [[0.76, 0.581, 5.94], [4.452, 4.374, 8.106], [8.65, 3.185, 6.83], [1.044, 3.139, 12.321], [9.343, 4.023, 10.6], [4.683, 7.5, 6.64], [5.706, 1.906, 6.033], [0.191, 9.733, 6.647], [2.17, 0.05, 5.288], [8.631, 1.666, 6.24], [6.554, 8.854, 10.002], [7.191, 9.425, 13.182], [9.533, 9.768, 7.79], [1.319, 0.082, 13.9], [4.379, 6.017, 6.027], [3.653, 3.598, 10.657], [1.183, 1.844, 6.866], [1.492, 9.433, 11.34], [0.079, 3.022, 11.024], [6.918, 2.721, 12.166], [5.341, 3.475, 5.768], [5.675, 9.926, 9.154], [6.697, 7.934, 12.719], [3.704, 10.429, 7.543], [3.813, 7.754, 7.996], [3.593, 8.381, 10.418], [9.625, 5.341, 11.46], [9.352, 4.511, 7.433], [2.787, 3.875, 6.13], [8.026, 10.315, 12.115], [4.206, 8.718, 5.65], [7.162, 3.62, 15.178], [10.261, 9.902, 9.246], [6.913, 2.252, 16.019], [6.86, 3.513, 13.59], [5.424, 2.29, 11.763], [7.197, 1.58, 5.49], [8.028, 7.036, 12.517], [3.279, 4.283, 9.269], [8.564, 4.354, 15.389], [8.646, 0.603, 7.483], [5.894, 8.241, 11.344], [1.56, 3.396, 7.077], [2.054, 3.38, 8.622], [2.94, 7.418, 9.288], [9.988, 5.012, 19.547], [9.56, 6.814, 12.064], [3.136, 9.363, 11.613], [9.933, 7.863, 10.896], [7.62, 7.162, 7.788], [9.89, 1.242, 5.247], [4.726, 0.668, 8.573], [3.887, 2.007, 11.209], [3.208, 8.49, 13.014], [8.622, 8.436, 7.786], [0.514, 8.807, 10.167], [7.026, 7.423, 9.3], [3.874, 1.371, 9.693], [2.081, 6.864, 17.833], [9.582, 4.357, 9.029], [0.354, 4.46, 6.798], [1.401, 7.901, 9.154], [4.675, 0.869, 5.313], [4.265, 4.461, 6.482], [9.629, 10.191, 12.452], [3.661, 10.243, 5.918], [2.9, 5.837, 9.605], [8.454, 5.859, 7.204], [7.761, 1.363, 12.426], [5.608, 1.663, 7.65], [7.845, 3.486, 11.029], [6.298, 7.531, 6.902], [7.226, 3.713, 18.482], [6.723, 1.531, 23.373], [10.646, 3.1, 17.82], [5.285, 1.53, 21.847], [6.257, 1.822, 17.826], [10.54, 5.026, 21.843], [6.397, 10.279, 21.56], [9.168, 5.024, 23.311], [3.871, 6.786, 21.368], [10.535, 1.53, 21.844], [7.482, 6.226, 17.943], [5.282, 8.532, 21.853], [3.869, 10.283, 21.365], [7.87, 10.279, 22.945], [9.129, 3.27, 21.36], [1.064, 8.599, 17.868], [7.873, 6.778, 22.945], [7.874, 3.275, 22.943], [10.188, 1.541, 19.842], [2.255, 4.518, 16.412], [3.912, 8.535, 23.325], [0.913, 5.214, 17.757], [5.156, 5.042, 19.725], [9.123, 6.78, 21.36], [3.866, 10.088, 19.219], [9.038, 10.28, 19.201], [1.471, 8.53, 23.372], [9.936, 6.994, 17.729], [2.62, 6.78, 22.95], [9.116, 3.131, 19.26], [6.406, 3.278, 21.552], [7.857, 1.408, 18.931], [1.44, 4.542, 12.91], [3.644, 3.266, 19.327], [1.157, 3.278, 21.552], [6.729, 5.026, 23.373], [8.689, 6.2, 16.158], [1.84, 1.678, 16.039], [5.222, 0.049, 17.532], [2.622, 3.278, 22.946], [2.31, 7.485, 15.026], [4.792, 8.163, 15.791], [1.149, 6.78, 21.559], [4.934, 8.451, 19.634], [1.147, 10.281, 21.559], [3.617, 6.797, 19.192], [2.618, 10.281, 22.949], [9.164, 8.53, 23.315], [4.126, 0.143, 14.832], [2.835, 1.484, 14.34], [3.913, 1.53, 23.321], [3.878, 3.276, 21.364], [4.132, 4.499, 15.814], [6.398, 6.781, 21.562], [1.476, 5.027, 23.372], [10.534, 8.531, 21.845], [5.289, 5.027, 21.848], [2.491, 1.686, 18.804], [0.302, 8.861, 15.868], [10.333, 8.55, 19.628], [9.12, 10.281, 21.358], [2.457, 4.857, 19.277], [4.996, 1.544, 19.686], [6.724, 8.529, 23.375], [3.715, 5.681, 14.302], [9.133, 0.451, 15.046], [1.471, 1.533, 23.374], [6.218, 4.769, 15.991], [8.721, 7.136, 19.362], [4.64, 6.025, 17.55], [3.917, 5.029, 23.317], [9.163, 1.525, 23.318], [8.356, 7.891, 15.242], [4.073, 2.941, 14.71], [0.17, 2.42, 13.541], [1.158, 1.618, 17.614], [2.447, 8.658, 19.504], [5.679, 7.169, 13.656], [9.102, 9.371, 15.842], [4.282, 9.722, 16.258], [2.874, 9.674, 17.33], [0.335, 0.1, 17.941], [4.051, 7.442, 14.309], [1.502, 5.616, 14.518], [10.617, 6.992, 13.302], [10.214, 0.763, 13.714], [3.792, 0.309, 11.896], [2.445, 2.215, 12.268], [7.766, 9.8, 10.606], [4.792, 3.338, 17.665], [8.42, 9.629, 17.391], [10.587, 5.62, 15.924], [7.778, 8.734, 19.717], [6.085, 5.056, 18.034], [1.19, 8.587, 13.91]]}, "run_times": ["melt and quench of 2 cells with the learned potential PET-MAD, 64 runs (167 atoms): 2,068 to 11,118 s each on 4 vCPUs (AMD EPYC, Intel Xeon).", "r²SCAN relaxation, 128 runs (167 atoms): 99 to 1,210 s each on 16 vCPUs (AMD EPYC, Intel Xeon).", "HSE06 single point, 4 runs (167 atoms): 429 to 736 s each on 16 vCPUs (AMD EPYC)."]}